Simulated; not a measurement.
{"subject": "Diffusion of As as an interstitial, or on a site beside an interstitial Si atom, at charge 0, along the Σ3 (112)[1-10] symmetric tilt boundary of Si (diamond)", "series": ["Interstitials diffusing along the Σ3 (112)[1-10] symmetric tilt boundary of Si (diamond), in which the moving element or its charge changes", "Diffusion of As as an interstitial, or on a site beside an interstitial Si atom, at charge 0, along grain boundaries of Si (diamond), in which the boundary changes"], "method": "Plane-wave PAW r²SCAN, at a cutoff of 390 eV, with no spin–orbit coupling, zero-point energy, tunnelling or entropy. The periodic cell has 224 sites and one defect, 10.2 Å from its images. Its size is fixed, as are the atoms at its second boundary, 15.9 Å away. The perfect crystal's cell has 216 sites, and meshes that are about as dense. A learned potential proposed the defect's forms and the hops between them, some of several atoms at once, within about 4.5 Å of the boundary. An optimiser of ours then relaxed on r²SCAN's forces the forms that might be lowest, and the forms and saddles of the lowest routes, aiming at 0.03 eV/Å, on 3 k-points and with a Gaussian smearing of 0.01 eV. It passed by those of the host's hops that the potential, corrected by the case's DFT results, put about 0.3 eV or more under their route's top. Hops in which atoms pass from site to site in a ring round the cell were left out. Each relaxed hop was traced from end to end, in steps that move no atom by more than about 0.7 Å, so a short one may have no points but its ends and its top. No frequencies were calculated. Each energy is a single point on 3 k-points, with a search for lower electronic states, extrapolated from a smearing of 0.01 eV. In the hybrids that search is the program's lighter one. The other methods are such single points on r²SCAN's deciding structures, on 3 k-points, scaled to their own volume of Si: HSE06 (300 eV, lengths × 0.999), DD-PBE0 (300 eV, lengths × 1.0024) and PBEsol (300 eV, lengths × 0.9978). Lengths, charges and moments are r²SCAN's. DD-PBE0 is a dielectric-dependent hybrid, whose share of exact exchange, 0.085, is one over r²SCAN's electronic permittivity of the host. Levels are means over the k-points, counted from the perfect crystal's valence edge. One with little share near the defect is the host's. A route is a chain of hops that carries As on without end, at least partly along the named direction, and its migration barrier is its highest point over that defect's lowest form. A guest and its vacancy or extra atom travel together, within about half the cell's width, so routes on which they part are left out. Each migration barrier counts from the lowest state in its own cell, so where the boundary binds the mover it can have a higher one than the crystal and still carry more.", "known_errors": "In random cases with a gap, a second search, twice as hard and on another potential, changed the easiest direction's value by 0.14 eV on average (10% of the mean value), and by over 0.1 eV in 2 of 12, and the other direction's by 0.05 eV on average (3% of the mean value), and by over 0.1 eV in 1 of 10. In tests, mostly of metals' grain boundaries, a new search in a cell of about twice the area changed the easiest direction's value by 0.15 eV on average (8% of the mean value), and by over 0.1 eV in 7 of 12, and the other direction's by 0.13 eV on average (6% of the mean value), and by over 0.1 eV in 3 of 11. One ordered boundary or interface at 0 K isn't a real one, which is more disordered and has many routes.", "lab_check": "Too few measurements could be compared to pass or fail our migration barriers in semiconductors. The mean error of r²SCAN was 1.39 eV for 5 activation energies of guests in polycrystalline Si, two of them of one guest (51% of their size, with 4 of ours too low). A dopant's measured one includes the cost of forming the defect that carries it, which a migration barrier doesn't. Counted instead from the dopant on its site, as we did only afterwards, As's two values are 30 and 33% too low.", "clean_boundary": {"method": "r²SCAN", "crystal": "diamond", "sigma": 3, "disorientation_deg": 60.0, "energy_J_m2": 0.426, "excess_volume_A": 0.39, "work_of_separation_J_m2": 2.94, "roomiest_hole_radius_A": 3.09, "roomiest_hole_radius_in_the_bulk_A": 2.36, "repeat_in_coincidence_cells": 2, "found_by": "A search of 14,208 trials on interatomic potentials, ranked by the learned PET-MAD, varied the grains' slide, the boundary's number of atoms and its repeat, at the crystal's composition. r²SCAN relaxed the lowest candidates, and this is the lowest of those that ended soundly, or the simplest that ties with it.", "potential's_drop_across_each_grain_of_this_cell_V": 0.13}, "gap_of_the_perfect_crystal_eV": {"r²SCAN": 0.77, "HSE06": 1.13, "DD-PBE0": 0.99, "PBEsol": 0.47}, "in_the_perfect_crystal": [{"defect": "As as an interstitial, or on a site beside an interstitial Si atom", "searched": {"PET-MAD": {"starts": 104, "forms": 10, "paths": 164}, "r²SCAN": {"forms": 3, "paths": 5, "further_tops_looked_at": 27}}, "forms": [{"form": "A", "As": {"neighbours_A": {"Si": [2.27, 2.27]}, "next_atom_beyond_those_A": 2.71, "Voronoi_volume_A3": 19.9, "from_the_nearest_Si_site_A": 1.5, "moment_muB": 0.35}, "host_atoms_well_off_their_sites": 1, "levels": {"r²SCAN": {"highest_filled": {"eV": 0.02, "share_near_the_defect": 0.5}, "lowest_empty": {"eV": 0.56, "share_near_the_defect": 0.47}, "cell_moment_muB": 1.0}, "HSE06": {"highest_filled": {"eV": 0.11, "share_near_the_defect": 0.54}, "lowest_empty": {"eV": 0.93, "share_near_the_defect": 0.47}, "cell_moment_muB": 1.0}}, "over_the_lowest_form_eV": {"r²SCAN": 0.0}}], "main_hops": [{"hop": 1, "between_forms": ["A", "A"], "atoms_that_move_A": [["As", 1.95]], "As_at_the_top": {"neighbours_A": {"Si": [2.27, 2.27, 2.57, 2.57, 2.92, 2.92]}, "next_atom_beyond_those_A": 3.41, "Voronoi_volume_A3": 19.5, "moment_muB": 0.19}, "levels": {"r²SCAN": {"highest_filled": {"eV": 0.12, "share_near_the_defect": 0.54}, "lowest_empty": {"eV": 0.46, "share_near_the_defect": 0.53}, "cell_moment_muB": 1.0}}, "top_over_its_two_ends_eV": {"r²SCAN": [0.05, 0.05]}, "top_over_the_lowest_form_eV": {"r²SCAN": 0.05}}, {"hop": 2, "between_forms": ["A", "A"], "atoms_that_move_A": [["Si", 1.37], ["As", 0.98]], "As_at_the_top": {"neighbours_A": {"Si": [2.23, 2.33, 2.33]}, "next_atom_beyond_those_A": 2.94, "Voronoi_volume_A3": 19.4, "moment_muB": 0.03}, "levels": {"r²SCAN": {"highest_filled": {"eV": 0.37, "share_near_the_defect": 0.54}, "lowest_empty": {"eV": 0.91, "share_near_the_defect": 0.17}, "cell_moment_muB": 1.0}, "HSE06": {"highest_filled": {"eV": 0.51, "share_near_the_defect": 0.56}, "lowest_empty": {"eV": 1.27, "share_near_the_defect": 0.18}, "cell_moment_muB": 1.0}}, "top_over_its_two_ends_eV": {"r²SCAN": [0.16, 0.16]}, "top_over_the_lowest_form_eV": {"r²SCAN": 0.16}}], "lowest_route_in_any_direction": {"hops_in_a_repeat": 6, "repeat_A": 3.85, "highest_hop": 2, "migration_barrier_eV": {"r²SCAN": 0.16, "HSE06": 0.18, "DD-PBE0": 0.21, "PBEsol": 0.24}}}], "at_the_boundary": [{"defect": "As as an interstitial, or on a site beside an interstitial Si atom", "searched": {"PET-MAD": {"starts": 342, "forms": 199, "paths": 498}, "r²SCAN": {"forms": 18, "paths": 15, "further_tops_looked_at": 12}}, "forms": [{"form": "A", "As": {"height_A": 2.55, "neighbours_A": {"Si": [2.31, 2.31]}, "next_atom_beyond_those_A": 3.16, "Voronoi_volume_A3": 25.8, "from_the_nearest_Si_site_A": 1.87, "moment_muB": 0.51}, "levels": {"r²SCAN": {"highest_filled": {"eV": -0.28, "share_near_the_defect": 0.37}, "lowest_empty": {"eV": 0.51, "share_near_the_defect": 0.51}, "cell_moment_muB": 1.0}, "HSE06": {"highest_filled": {"eV": -0.27, "share_near_the_defect": 0.38}, "lowest_empty": {"eV": 0.89, "share_near_the_defect": 0.5}, "cell_moment_muB": 1.0}}, "over_the_lowest_form_eV": {"r²SCAN": 0.0}}, {"form": "B", "As": {"height_A": 2.51, "neighbours_A": {"Si": [2.3, 2.31]}, "next_atom_beyond_those_A": 3.14, "Voronoi_volume_A3": 25.7, "from_the_nearest_Si_site_A": 1.88, "moment_muB": 0.5}, "levels": {"r²SCAN": {"highest_filled": {"eV": -0.24, "share_near_the_defect": 0.41}, "lowest_empty": {"eV": 0.53, "share_near_the_defect": 0.51}, "cell_moment_muB": 1.0}}, "over_the_lowest_form_eV": {"r²SCAN": 0.1}}, {"form": "C", "As": {"height_A": 2.35, "neighbours_A": {"Si": [2.31, 2.37, 2.4]}, "next_atom_beyond_those_A": 3.09, "Voronoi_volume_A3": 21.4, "from_the_nearest_Si_site_A": 1.17, "moment_muB": 0.05}, "Si_atom_farthest_off_a_site": {"height_A": 1.48, "neighbours_A": {"As": [2.31], "Si": [2.31, 2.32]}, "next_atom_beyond_those_A": 3.36, "Voronoi_volume_A3": 26.7, "from_the_nearest_Si_site_A": 1.36}, "As_to_that_A": 2.31, "host_atoms_well_off_their_sites": 1, "levels": {"r²SCAN": {"highest_filled": {"eV": -0.12, "share_near_the_defect": 0.46}, "lowest_empty": {"eV": 0.62, "share_near_the_defect": 0.56}, "cell_moment_muB": 1.0}}, "over_the_lowest_form_eV": {"r²SCAN": 0.84}}, {"form": "D", "As": {"height_A": 0.53, "neighbours_A": {"Si": [2.3, 2.33]}, "next_atom_beyond_those_A": 2.73, "Voronoi_volume_A3": 19.9, "from_the_nearest_Si_site_A": 1.85, "moment_muB": 0.28}, "levels": {"r²SCAN": {"highest_filled": {"eV": 0.31, "share_near_the_defect": 0.51}, "lowest_empty": {"eV": 0.73, "share_near_the_defect": 0.46}, "cell_moment_muB": 1.0}}, "over_the_lowest_form_eV": {"r²SCAN": 0.89}}, {"form": "E", "As": {"height_A": 0.34, "neighbours_A": {"Si": [2.36, 2.46, 2.5, 2.5]}, "next_atom_beyond_those_A": 2.83, "Voronoi_volume_A3": 19.8, "from_the_nearest_Si_site_A": 1.35, "moment_muB": 0.16}, "Si_atom_farthest_off_a_site": {"height_A": 0.32, "neighbours_A": {"Si": [2.35, 2.42, 2.45], "As": [2.5]}, "next_atom_beyond_those_A": 2.95, "Voronoi_volume_A3": 21.5, "from_the_nearest_Si_site_A": 1.61}, "As_to_that_A": 2.5, "host_atoms_well_off_their_sites": 1, "levels": {"r²SCAN": {"highest_filled": {"eV": 0.47, "share_near_the_defect": 0.51}, "lowest_empty": {"eV": 0.8, "share_near_the_defect": 0.44}, "cell_moment_muB": 1.0}}, "over_the_lowest_form_eV": {"r²SCAN": 1.3}}, {"form": "F", "As": {"height_A": 0.47, "neighbours_A": {"Si": [2.4, 2.43, 2.43, 2.45]}, "next_atom_beyond_those_A": 3.61, "Voronoi_volume_A3": 21.2, "from_the_nearest_Si_site_A": 0.02, "moment_muB": 0.01}, "Si_atom_farthest_off_a_site": {"height_A": 0.29, "neighbours_A": {"Si": [2.35, 2.37, 2.5, 2.55]}, "next_atom_beyond_those_A": 3.2, "Voronoi_volume_A3": 24.3, "from_the_nearest_Si_site_A": 1.99}, "As_to_that_A": 3.81, "host_atoms_well_off_their_sites": 1, "levels": {"r²SCAN": {"highest_filled": {"eV": 0.98, "share_near_the_defect": 0.21}, "lowest_empty": {"eV": 1.09, "share_near_the_defect": 0.11}, "cell_moment_muB": 0.33}}, "over_the_lowest_form_eV": {"r²SCAN": 1.37}}], "main_hops": [{"hop": 1, "between_forms": ["A", "one that isn't listed"], "atoms_that_move_A": [["As", 2.13], ["Si", 1.38]], "As_at_the_top": {"height_A": 2.52, "neighbours_A": {"Si": [2.26, 2.33, 2.49]}, "next_atom_beyond_those_A": 3.08, "Voronoi_volume_A3": 22.2, "moment_muB": 0.12}, "levels": {"r²SCAN": {"highest_filled": {"eV": 0.05, "share_near_the_defect": 0.53}, "lowest_empty": {"eV": 0.64, "share_near_the_defect": 0.5}, "cell_moment_muB": 1.0}}, "top_over_the_lowest_form_eV": {"r²SCAN": 1.12}}, {"hop": 2, "between_forms": ["B", "C"], "atoms_that_move_A": [["As", 2.21], ["Si", 1.4]], "As_at_the_top": {"height_A": 2.5, "neighbours_A": {"Si": [2.26, 2.32, 2.49]}, "next_atom_beyond_those_A": 3.09, "Voronoi_volume_A3": 22.1, "moment_muB": 0.12}, "levels": {"r²SCAN": {"highest_filled": {"eV": 0.06, "share_near_the_defect": 0.52}, "lowest_empty": {"eV": 0.65, "share_near_the_defect": 0.49}, "cell_moment_muB": 1.0}, "HSE06": {"highest_filled": {"eV": 0.16, "share_near_the_defect": 0.54}, "lowest_empty": {"eV": 1.0, "share_near_the_defect": 0.49}, "cell_moment_muB": 1.0}}, "top_over_its_two_ends_eV": {"r²SCAN": [1.11, 0.37]}, "top_over_the_lowest_form_eV": {"r²SCAN": 1.21}}, {"hop": 3, "between_forms": ["F", "E"], "atoms_that_move_A": [["Si", 2.23], ["As", 1.34]], "As_at_the_top": {"height_A": 0.41, "neighbours_A": {"Si": [2.34, 2.36, 2.39, 2.71, 2.94]}, "next_atom_beyond_those_A": 3.35, "Voronoi_volume_A3": 20.9, "moment_muB": 0.06}, "levels": {"r²SCAN": {"highest_filled": {"eV": 0.71, "share_near_the_defect": 0.52}, "lowest_empty": {"eV": 0.93, "share_near_the_defect": 0.4}, "cell_moment_muB": 1.0}, "HSE06": {"highest_filled": {"eV": 0.91, "share_near_the_defect": 0.55}, "lowest_empty": {"eV": 1.3, "share_near_the_defect": 0.39}, "cell_moment_muB": 1.0}}, "top_over_its_two_ends_eV": {"r²SCAN": [0.63, 0.69]}, "top_over_the_lowest_form_eV": {"r²SCAN": 1.99}}, {"hop": 4, "between_forms": ["D", "E"], "atoms_that_move_A": [["Si", 1.98], ["As", 0.92]], "As_at_the_top": {"height_A": 0.64, "neighbours_A": {"Si": [2.24, 2.34, 2.43]}, "next_atom_beyond_those_A": 2.89, "Voronoi_volume_A3": 19.4, "moment_muB": 0.04}, "levels": {"r²SCAN": {"highest_filled": {"eV": 0.35, "share_near_the_defect": 0.62}, "lowest_empty": {"eV": 1.01, "share_near_the_defect": 0.37}, "cell_moment_muB": 1.0}, "HSE06": {"highest_filled": {"eV": 0.47, "share_near_the_defect": 0.64}, "lowest_empty": {"eV": 1.36, "share_near_the_defect": 0.39}, "cell_moment_muB": 1.0}}, "top_over_its_two_ends_eV": {"r²SCAN": [1.13, 0.71]}, "top_over_the_lowest_form_eV": {"r²SCAN": 2.01}}], "lowest_route_along_[1-10]": {"hops_in_a_repeat": 5, "repeat_A": {"[1-10]": 7.7, "[11-1]": 0.0}, "highest_hop": 2, "migration_barrier_eV": {"r²SCAN": 1.21, "HSE06": 1.17, "DD-PBE0": 1.1, "PBEsol": 1.02}}, "lowest_route_along_[11-1]": {"hops_in_a_repeat": 14, "repeat_A": {"[1-10]": 3.85, "[11-1]": 9.43}, "highest_hop": 4, "migration_barrier_eV": {"r²SCAN": 2.01, "HSE06": 2.04, "DD-PBE0": 1.87, "PBEsol": 1.69}}}], "result": {"in the perfect crystal": {"migration_barrier_eV": {"r²SCAN": 0.16, "HSE06": 0.18, "DD-PBE0": 0.21, "PBEsol": 0.24}}, "along [1-10]": {"migration_barrier_eV": {"r²SCAN": 1.21, "HSE06": 1.17, "DD-PBE0": 1.1, "PBEsol": 1.02}}, "along [11-1]": {"migration_barrier_eV": {"r²SCAN": 2.01, "HSE06": 2.04, "DD-PBE0": 1.87, "PBEsol": 1.69}}, "segregation_energy_eV_negative_if_bound": {"r²SCAN": -2.21, "HSE06": -2.16, "DD-PBE0": -2.0, "PBEsol": -1.73}, "easiest_top_over_the_lowest_state_in_the_perfect_crystal_eV": {"r²SCAN": -1.01, "HSE06": -0.99, "DD-PBE0": -0.9, "PBEsol": -0.71}, "easiest_direction_less_the_perfect_crystal_eV": {"r²SCAN": 1.05, "HSE06": 0.99, "DD-PBE0": 0.89, "PBEsol": 0.78}, "agreement": "The methods agree on the sign. In r²SCAN, HSE06, DD-PBE0 and PBEsol the migration barrier is higher along the boundary. They span 0.27 eV, or 26% of the largest.", "with_the_segregation_energy_counted": {"about": "That difference plus the segregation energy is the change in the activation energy of the flux that this defect carries, while it's dilute and in equilibrium with the perfect crystal. A strongly bound one soon fills its sites, and then gains less. Another defect may carry more.", "easiest_direction_less_the_perfect_crystal_eV": {"r²SCAN": -1.17, "HSE06": -1.17, "DD-PBE0": -1.11, "PBEsol": -0.95}, "agreement": "The methods agree on the sign. In r²SCAN, HSE06, DD-PBE0 and PBEsol that flux has a lower activation energy along the boundary. They span 0.22 eV, or 19% of the largest."}, "log10_rates": {"about": "The common logarithm of (kT/h) exp(−E/kT), per second, with that migration barrier as E. The prefactor is assumed, and entropies and correlation are left out, so it may be off by a few powers of ten. It's for a defect that is already there.", "at_400_C": {"easiest direction": {"r²SCAN": 4.1, "HSE06": 4.4, "DD-PBE0": 4.9, "PBEsol": 5.5, "spread": 1.4}, "perfect crystal": {"r²SCAN": 11.9, "HSE06": 11.8, "DD-PBE0": 11.6, "PBEsol": 11.4, "spread": 0.5}}, "at_1000_C": {"easiest direction": {"r²SCAN": 8.6, "HSE06": 8.8, "DD-PBE0": 9.1, "PBEsol": 9.4, "spread": 0.8}, "perfect crystal": {"r²SCAN": 12.8, "HSE06": 12.7, "DD-PBE0": 12.6, "PBEsol": 12.5, "spread": 0.3}}}}, "structures": {"of": "As as an interstitial, or on a site beside an interstitial Si atom, at the boundary, relaxed in r²SCAN", "cell_A": [[11.549, 9.4297, 0.0], [-3.8497, 9.4297, 0.0], [0.0, 0.0, 31.8957]], "boundary_at_z_A": 15.95, "symbols": "Si Si Si Si Si Si Si Si Si Si Si Si Si Si Si Si Si Si Si Si Si Si Si Si Si Si Si Si Si Si Si Si Si Si Si Si Si Si Si Si Si Si Si Si Si Si Si Si Si Si Si Si Si Si Si Si Si Si Si Si Si Si Si Si Si Si Si Si Si Si Si Si Si Si Si Si Si Si Si Si Si Si Si Si Si Si Si Si Si Si Si Si Si Si Si Si Si Si Si Si Si Si Si Si Si Si Si Si Si Si Si Si Si Si Si Si Si Si Si Si Si Si Si Si Si Si Si Si Si Si Si Si Si Si Si Si Si Si Si Si Si Si Si Si Si Si Si Si Si Si Si Si Si Si Si Si Si Si Si Si Si Si Si Si Si Si Si Si Si Si Si Si Si Si Si Si Si Si Si Si Si Si Si Si Si Si Si Si Si Si Si Si Si Si Si Si Si Si Si Si Si Si Si Si Si Si Si Si Si Si Si Si Si Si Si Si Si Si Si Si Si Si Si Si As", "lowest_form_A": [[4.71, 0.81, 0.08], [1.07, 0.82, 0.08], [6.74, 2.03, 0.44], [2.89, 2.27, 0.5], [4.88, 6.32, 1.68], [8.6, 6.32, 1.68], [5.51, 8.61, 1.72], [7.97, 8.61, 1.73], [6.74, 3.99, 31.01], [2.89, 4.15, 31.02], [4.86, 5.39, 31.42], [8.62, 5.39, 31.42], [8.56, 10.24, 0.08], [4.92, 10.25, 0.08], [10.59, 11.46, 0.44], [6.74, 11.7, 0.5], [8.73, 15.75, 1.68], [12.44, 15.75, 1.68], [9.36, 18.04, 1.72], [11.82, 18.04, 1.73], [10.59, 13.42, 31.01], [6.74, 13.58, 31.02], [8.71, 14.82, 31.42], [12.47, 14.82, 31.42], [6.73, 2.99, 2.67], [2.88, 3.17, 2.69], [2.89, 5.56, 2.72], [6.74, 5.37, 2.77], [0.98, 2.33, 3.81], [4.78, 2.33, 3.81], [4.88, 9.41, 3.85], [8.58, 9.41, 3.88], [10.59, 8.63, 4.9], [2.88, 6.26, 4.95], [6.73, 6.22, 4.98], [6.72, 8.59, 5.06], [8.66, 3.11, 6.01], [4.8, 3.1, 6.03], [8.67, 5.47, 6.08], [4.79, 5.45, 6.07], [6.74, 2.3, 7.08], [2.87, 2.32, 7.14], [10.59, 9.4, 7.17], [6.71, 9.39, 7.26], [8.67, 8.61, 8.29], [8.67, 6.25, 8.3], [4.79, 6.22, 8.28], [4.71, 8.57, 8.21], [6.75, 3.05, 9.29], [2.87, 3.12, 9.34], [6.74, 5.39, 9.34], [2.87, 5.48, 9.44], [4.81, 2.31, 10.36], [0.96, 2.28, 10.43], [8.67, 9.41, 10.51], [4.69, 9.34, 10.41], [6.76, 6.16, 11.55], [2.87, 6.31, 11.68], [6.67, 8.48, 11.31], [10.49, 8.66, 11.81], [4.83, 3.2, 12.49], [8.7, 2.98, 12.62], [4.83, 5.52, 12.7], [8.66, 5.36, 12.72], [2.99, 2.46, 13.73], [6.68, 2.45, 13.73], [3.6, 0.17, 13.92], [6.07, 0.16, 13.91], [4.86, 5.48, 15.06], [8.64, 5.37, 15.08], [6.71, 4.06, 15.48], [2.97, 4.08, 15.48], [6.93, 8.71, 16.34], [10.54, 8.66, 16.1], [4.87, 7.45, 16.42], [8.71, 7.2, 16.51], [6.71, 3.16, 17.64], [3.0, 3.16, 17.64], [6.08, 0.86, 17.68], [3.63, 0.86, 17.7], [4.86, 6.48, 18.64], [8.7, 6.29, 18.7], [8.68, 3.9, 18.73], [4.85, 4.1, 18.75], [10.61, 7.13, 19.8], [6.8, 7.15, 19.81], [6.7, 0.06, 19.83], [3.01, 0.06, 19.86], [1.0, 0.83, 20.89], [8.68, 3.19, 20.97], [4.85, 3.24, 20.96], [4.87, 0.88, 21.05], [2.92, 6.34, 21.99], [6.77, 6.35, 22.02], [2.91, 3.99, 22.06], [6.77, 4.0, 22.08], [4.83, 7.12, 23.1], [8.7, 7.14, 23.12], [0.98, 0.05, 23.15], [4.87, 0.07, 23.25], [2.9, 0.85, 24.26], [2.91, 3.2, 24.28], [6.76, 3.21, 24.3], [6.78, 0.86, 24.38], [4.82, 6.32, 25.31], [8.7, 6.33, 25.31], [4.82, 3.96, 25.41], [8.7, 3.96, 25.42], [6.76, 7.14, 26.33], [10.61, 7.18, 26.38], [2.89, 0.05, 26.47], [6.76, 0.08, 26.63], [4.8, 3.14, 27.65], [8.71, 3.14, 27.66], [4.75, 0.78, 27.72], [1.06, 0.78, 27.75], [6.75, 6.24, 28.45], [2.9, 6.44, 28.56], [6.75, 3.92, 28.66], [2.9, 4.08, 28.69], [8.6, 7.0, 29.67], [4.9, 7.0, 29.68], [7.98, 9.29, 29.87], [5.52, 9.29, 29.88], [10.58, 12.42, 2.67], [6.74, 12.61, 2.69], [6.74, 15.0, 2.73], [10.58, 14.8, 2.77], [4.84, 11.76, 3.8], [8.64, 11.76, 3.83], [8.73, 18.84, 3.86], [12.4, 18.83, 3.86], [14.41, 18.04, 4.82], [6.74, 15.7, 4.97], [10.58, 15.65, 4.99], [10.56, 18.02, 5.08], [12.5, 12.54, 6.03], [8.65, 12.54, 6.04], [12.51, 14.9, 6.08], [8.65, 14.9, 6.11], [10.58, 11.77, 7.14], [6.72, 11.75, 7.14], [14.39, 18.81, 7.05], [10.54, 18.82, 7.28], [12.51, 18.03, 8.27], [12.51, 15.68, 8.31], [8.65, 15.68, 8.34], [8.62, 18.03, 8.4], [10.59, 12.56, 9.36], [6.72, 12.56, 9.34], [10.59, 14.93, 9.45], [6.72, 14.92, 9.46], [8.65, 11.76, 10.4], [4.82, 11.68, 10.41], [12.5, 18.82, 10.49], [8.63, 18.81, 10.68], [10.62, 15.74, 11.7], [6.71, 15.73, 11.7], [10.65, 18.11, 11.76], [14.36, 18.1, 11.74], [8.7, 12.65, 12.53], [12.54, 12.47, 12.61], [8.68, 14.97, 12.73], [12.53, 14.82, 12.74], [6.86, 11.99, 13.84], [10.56, 11.9, 13.75], [7.61, 9.84, 14.41], [9.98, 9.61, 13.99], [8.7, 14.94, 15.09], [12.54, 14.75, 15.08], [10.57, 13.51, 15.5], [6.79, 13.6, 15.54], [10.74, 18.09, 16.05], [14.38, 18.08, 16.03], [8.72, 16.88, 16.44], [12.56, 16.63, 16.46], [10.56, 12.59, 17.66], [6.83, 12.62, 17.68], [9.93, 10.3, 17.74], [7.48, 10.34, 17.9], [8.71, 15.91, 18.66], [12.55, 15.72, 18.66], [12.55, 13.32, 18.7], [8.7, 13.54, 18.77], [14.45, 16.56, 19.78], [10.66, 16.57, 19.8], [10.55, 9.49, 19.87], [6.86, 9.5, 19.99], [4.82, 10.27, 20.92], [12.54, 12.62, 20.95], [8.7, 12.67, 20.98], [8.74, 10.3, 21.12], [6.77, 15.77, 22.01], [10.63, 15.78, 22.02], [6.76, 13.42, 22.07], [10.64, 13.43, 22.08], [8.69, 16.55, 23.1], [12.56, 16.57, 23.11], [4.81, 9.48, 23.17], [8.73, 9.49, 23.3], [6.74, 10.28, 24.28], [6.76, 12.62, 24.28], [10.62, 12.64, 24.3], [10.65, 10.29, 24.39], [8.67, 15.75, 25.31], [12.55, 15.76, 25.31], [8.68, 13.39, 25.41], [12.55, 13.4, 25.42], [10.61, 16.57, 26.33], [14.46, 16.61, 26.38], [6.74, 9.48, 26.47], [10.62, 9.51, 26.64], [8.65, 12.57, 27.65], [12.56, 12.57, 27.65], [8.61, 10.21, 27.72], [4.9, 10.21, 27.75], [10.6, 15.67, 28.45], [6.75, 15.86, 28.56], [10.6, 13.35, 28.66], [6.75, 13.5, 28.69], [12.45, 16.43, 29.68], [8.75, 16.43, 29.68], [11.83, 18.72, 29.87], [9.37, 18.72, 29.88], [5.78, 8.86, 13.4]], "top_of_the_easiest_route_A": [[4.71, 0.81, 0.08], [1.07, 0.82, 0.08], [6.74, 2.03, 0.44], [2.89, 2.27, 0.5], [4.88, 6.32, 1.68], [8.6, 6.32, 1.68], [5.51, 8.61, 1.72], [7.97, 8.61, 1.73], [6.74, 3.99, 31.01], [2.89, 4.15, 31.02], [4.86, 5.39, 31.42], [8.62, 5.39, 31.42], [8.56, 10.24, 0.08], [4.92, 10.25, 0.08], [10.59, 11.46, 0.44], [6.74, 11.7, 0.5], [8.73, 15.75, 1.68], [12.44, 15.75, 1.68], [9.36, 18.04, 1.72], [11.82, 18.04, 1.73], [10.59, 13.42, 31.01], [6.74, 13.58, 31.02], [8.71, 14.82, 31.42], [12.47, 14.82, 31.42], [6.74, 2.99, 2.66], [2.89, 3.18, 2.69], [2.89, 5.58, 2.73], [6.74, 5.37, 2.77], [0.98, 2.33, 3.8], [4.79, 2.33, 3.82], [4.89, 9.41, 3.86], [8.57, 9.41, 3.88], [10.58, 8.63, 4.89], [2.89, 6.27, 4.97], [6.74, 6.22, 4.98], [6.72, 8.59, 5.07], [8.67, 3.12, 6.02], [4.81, 3.11, 6.03], [8.67, 5.47, 6.09], [4.81, 5.46, 6.08], [6.75, 2.34, 7.12], [2.88, 2.27, 7.09], [10.58, 9.4, 7.14], [6.72, 9.39, 7.26], [8.67, 8.61, 8.29], [8.67, 6.26, 8.31], [4.82, 6.24, 8.3], [4.79, 8.59, 8.36], [6.76, 3.13, 9.33], [2.88, 3.04, 9.29], [6.75, 5.5, 9.44], [2.89, 5.38, 9.32], [4.83, 2.3, 10.36], [0.96, 2.26, 10.4], [8.66, 9.41, 10.51], [4.82, 9.38, 10.62], [6.78, 6.3, 11.69], [2.88, 6.16, 11.52], [6.81, 8.67, 11.77], [10.51, 8.68, 11.77], [4.85, 3.18, 12.5], [8.74, 3.06, 12.6], [4.82, 5.52, 12.69], [8.7, 5.42, 12.75], [3.01, 2.42, 13.73], [6.75, 2.65, 13.78], [3.52, 0.09, 13.88], [6.16, 0.67, 14.75], [4.8, 5.52, 15.07], [8.72, 5.37, 15.1], [6.72, 4.21, 15.53], [2.98, 4.04, 15.49], [6.88, 8.66, 16.07], [10.54, 8.67, 16.06], [4.87, 7.44, 16.48], [8.72, 7.23, 16.48], [6.7, 3.2, 17.67], [2.99, 3.15, 17.66], [6.05, 0.92, 17.96], [3.62, 0.86, 17.75], [4.84, 6.47, 18.69], [8.69, 6.3, 18.67], [8.69, 3.91, 18.72], [4.83, 4.1, 18.78], [10.59, 7.14, 19.79], [6.8, 7.14, 19.82], [6.67, 0.08, 20.04], [2.98, 0.06, 19.89], [0.97, 0.83, 20.9], [8.68, 3.2, 20.96], [4.83, 3.24, 20.99], [4.8, 0.87, 21.16], [2.9, 6.35, 22.01], [6.76, 6.35, 22.03], [2.89, 4.0, 22.08], [6.76, 4.0, 22.08], [4.82, 7.12, 23.11], [8.69, 7.14, 23.12], [0.95, 0.05, 23.16], [4.82, 0.06, 23.33], [2.85, 0.85, 24.31], [2.89, 3.2, 24.29], [6.76, 3.21, 24.31], [6.77, 0.86, 24.39], [4.81, 6.32, 25.31], [8.69, 6.33, 25.31], [4.81, 3.96, 25.42], [8.68, 3.96, 25.42], [6.75, 7.14, 26.33], [10.6, 7.18, 26.38], [2.86, 0.05, 26.5], [6.76, 0.08, 26.64], [4.79, 3.14, 27.65], [8.7, 3.14, 27.66], [4.74, 0.78, 27.73], [1.03, 0.78, 27.76], [6.74, 6.24, 28.45], [2.89, 6.44, 28.56], [6.74, 3.92, 28.66], [2.89, 4.08, 28.69], [8.59, 7.0, 29.68], [4.9, 7.0, 29.68], [7.98, 9.29, 29.88], [5.52, 9.29, 29.88], [10.58, 12.42, 2.66], [6.74, 12.61, 2.69], [6.74, 15.0, 2.73], [10.58, 14.79, 2.76], [4.84, 11.76, 3.81], [8.63, 11.76, 3.82], [8.71, 18.84, 3.84], [12.42, 18.83, 3.88], [14.44, 18.06, 4.89], [6.74, 15.7, 4.97], [10.57, 15.63, 4.96], [10.54, 17.99, 5.02], [12.51, 12.54, 6.01], [8.65, 12.54, 6.04], [12.51, 14.89, 6.06], [8.65, 14.89, 6.09], [10.59, 11.76, 7.12], [6.73, 11.75, 7.14], [14.45, 18.84, 7.15], [10.52, 18.78, 7.19], [12.48, 18.02, 8.17], [12.51, 15.67, 8.27], [8.65, 15.67, 8.32], [8.61, 18.02, 8.34], [10.6, 12.56, 9.33], [6.73, 12.56, 9.35], [10.6, 14.92, 9.43], [6.73, 14.92, 9.45], [8.67, 11.75, 10.37], [4.81, 11.72, 10.42], [12.42, 18.82, 10.35], [8.61, 18.79, 10.59], [10.64, 15.72, 11.67], [6.73, 15.75, 11.69], [10.6, 18.09, 11.69], [14.31, 17.93, 11.34], [8.7, 12.64, 12.5], [12.55, 12.42, 12.59], [8.69, 14.96, 12.72], [12.55, 14.78, 12.72], [6.86, 11.89, 13.74], [10.55, 11.88, 13.73], [7.44, 9.59, 13.94], [9.91, 9.6, 13.94], [8.71, 14.9, 15.08], [12.57, 14.74, 15.07], [10.59, 13.5, 15.48], [6.82, 13.51, 15.49], [10.75, 18.07, 16.07], [14.42, 18.15, 16.47], [8.71, 16.86, 16.42], [12.58, 16.62, 16.48], [10.55, 12.59, 17.65], [6.83, 12.59, 17.65], [9.92, 10.3, 17.7], [7.46, 10.29, 17.71], [8.69, 15.91, 18.65], [12.53, 15.72, 18.68], [12.54, 13.32, 18.72], [8.69, 13.53, 18.75], [14.43, 16.58, 19.82], [10.63, 16.56, 19.81], [10.53, 9.49, 19.84], [6.84, 9.49, 19.87], [4.85, 10.28, 20.94], [12.53, 12.62, 20.96], [8.69, 12.67, 20.96], [8.7, 10.3, 21.06], [6.75, 15.78, 22.0], [10.61, 15.78, 22.02], [6.75, 13.43, 22.07], [10.61, 13.42, 22.08], [8.67, 16.55, 23.11], [12.53, 16.57, 23.13], [4.82, 9.48, 23.19], [8.7, 9.5, 23.26], [6.74, 10.28, 24.29], [6.75, 12.63, 24.28], [10.6, 12.64, 24.3], [10.62, 10.29, 24.37], [8.66, 15.75, 25.31], [12.53, 15.76, 25.32], [8.66, 13.39, 25.41], [12.53, 13.39, 25.43], [10.59, 16.57, 26.34], [14.45, 16.61, 26.38], [6.74, 9.48, 26.48], [10.6, 9.51, 26.63], [8.64, 12.57, 27.65], [12.55, 12.57, 27.66], [8.6, 10.21, 27.73], [4.89, 10.21, 27.75], [10.59, 15.67, 28.45], [6.74, 15.86, 28.56], [10.59, 13.36, 28.67], [6.74, 13.5, 28.69], [12.44, 16.43, 29.68], [8.74, 16.43, 29.68], [11.82, 18.72, 29.88], [9.36, 18.72, 29.89], [1.81, 8.32, 13.45]]}, "run_times": ["search for forms and paths on the learned potential PET-MAD (225 atoms): 14,150 s on 16 vCPUs (AMD EPYC 9755).", "r²SCAN relaxations of forms, paths and saddles in the DFT code, 14 runs (225 atoms): 23 to 276 s each on one H100.", "search for forms and paths on the learned potential PET-MAD, 17 runs (217 to 225 atoms): 4 to 12,451 s each on 8 vCPUs (AMD EPYC, AMD EPYC 9755, Intel Xeon).", "force constants on the learned potential PET-MAD, from which DFT's optimiser starts, 8 runs (225 atoms): 62 to 265 s each on 8 vCPUs (AMD EPYC 9755).", "r²SCAN single point, with a search for lower electronic states, in the DFT code, 11 runs (217 to 225 atoms): 21 to 28 s each on one H100.", "HSE06 stresses of the perfect crystal, for its lattice, in the DFT code (2 atoms): 7 s on 16 vCPUs (AMD EPYC).", "HSE06 single point, with a search for lower electronic states, in the DFT code, 6 runs (216 to 225 atoms): 23 to 41 s each on one H100.", "r²SCAN electronic permittivity of the perfect crystal (2 atoms): 3 s on 16 vCPUs (AMD EPYC).", "DD-PBE0 stresses of the perfect crystal, for its lattice, in the DFT code (2 atoms): 12 s on 16 vCPUs (AMD EPYC).", "DD-PBE0 single point, with a search for lower electronic states, in the DFT code, 6 runs (217 to 225 atoms): 29 to 45 s each on one H100.", "PBEsol stresses of the perfect crystal, for its lattice, in the DFT code (2 atoms): 3 s on 16 vCPUs (AMD EPYC).", "PBEsol single point, with a search for lower electronic states, in the DFT code, 8 runs (216 to 225 atoms): 182 to 731 s each on 8 vCPUs (AMD EPYC, AMD EPYC 9755).", "r²SCAN single point, with a search for lower electronic states, in the DFT code, 2 runs (216 to 224 atoms): 205 to 206 s each on 16 vCPUs (AMD EPYC).", "r²SCAN band edges of the perfect crystal (2 atoms): 3 s on 16 vCPUs (AMD EPYC).", "HSE06 band edges of the perfect crystal (2 atoms): 5 s on 16 vCPUs (AMD EPYC).", "DD-PBE0 band edges of the perfect crystal (2 atoms): 5 s on 16 vCPUs (AMD EPYC).", "PBEsol band edges of the perfect crystal (2 atoms): 3 s on 16 vCPUs (AMD EPYC).", "r²SCAN relaxations of forms, paths and saddles in the DFT code, 14 runs (217 atoms): 93 to 1,602 s each on 16 vCPUs (AMD EPYC).", "r²SCAN single point, with a search for lower electronic states, in the DFT code, 2 runs (217 atoms): 24 to 27 s each on one H200.", "HSE06 single point, with a search for lower electronic states, in the DFT code, 2 runs (217 atoms): 26 to 30 s each on one H200.", "DD-PBE0 single point, with a search for lower electronic states, in the DFT code, 2 runs (216 to 217 atoms): 28 to 32 s each on one H200."]}